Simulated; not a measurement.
{"formula": "Y2GaP", "space_group": "Cmcm", "property": "electric field gradients and quadrupole couplings", "method": {"name": "r²SCAN", "program": "dft", "known_error": "In our tests on 74 crystals, 83 quadrupole couplings of various elements lay typically 10% from the measured ones, and within 25% four times in five, though small ones can be far off."}, "notes": ["The gradients are for atoms at rest. Vzz is the tensor's principal value of largest size. A coupling is the size of eQVzz/h, for the isotope's tabulated quadrupole moment Q (Stone, IAEA, INDC(NDS)-0833, 2021). A site's number counts its element's sites in the structure's order."], "caution": "Some of these results are doubtful; see the notes after them.", "values": {"sites": {"Y1": {"Vzz_1e21_V_per_m2": -3.79, "asymmetry": 0.74}, "Y2": {"Vzz_1e21_V_per_m2": 1.6, "asymmetry": 0.25}, "Ga": {"Vzz_1e21_V_per_m2": -3.87, "asymmetry": 0.25, "Vzz_axis": "along a", "isotope": "69Ga", "quadrupole_coupling_size_MHz": 16.0, "highest_NQR_line_MHz": 8.09}, "P": {"Vzz_1e21_V_per_m2": -1.72, "asymmetry": 0.19}}}, "structure": {"cell": {"a": 4.127, "b": 22.621, "c": 4.041}, "sites": [["Y", "4c", 0, 0.0677, 0.25], ["Y", "4c", 0, 0.3117, 0.25], ["Ga", "4c", 0, 0.4647, 0.25], ["P", "4c", 0, 0.1885, 0.25]], "relaxed_in": "r²SCAN", "starting_structure": "a calculated one from the Alexandria database"}, "ground_state": {"method": "r²SCAN", "program": "dft", "energy_above_hull_meV_per_atom": 12, "magnetic_order": "none"}, "notes_on_the_results": {"notes": ["By Löwdin's projections, Ga's p orbital along the axis of Vzz holds 0.94 electrons, and the two across it 0.82 each on average. These counts move charge from anions to cations, so they compare only between sites with like neighbours, and to about 0.03 electron. In our tests an imbalance of under 0.2 electron followed the gradient poorly.", "At Y1, Y2 and P, a coarser mesh of k-points may change the gradient by up to a quarter, or by 0.04 × 10²¹ V/m² where it is small."]}, "run_times": {"this_property": ["r²SCAN single point with electric field gradients, 2 runs (8 atoms): 12 s (1,056 k-points) and 18 s (2,080 k-points) on 16 vCPUs (AMD EPYC).", "r²SCAN single point (8 atoms, 528 k-points): 25 s on 4 vCPUs (AMD EPYC).", "Together these used 9.7 vCPU-minutes."]}}